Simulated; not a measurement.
{"formula": "BiSbTeSe2", "space_group": "R3m", "property": "band gap under pressure", "method": {"name": "r²SCAN+rVV10, from cells of slightly less and more volume with the shape and atoms relaxed, at 0 K", "program": "dft", "known_error": "In our tests of r²SCAN on nine mostly stiff crystals without moments, the gap's dE/d ln V was on average 1.0 eV from the measured one and its dE/dP 7 meV per GPa, though a soft crystal's error per GPa can be many times that."}, "notes": ["Its molecules, chains or layers are only weakly bound to one another, so the modulus, and any slope per GPa, is rough.", "The remaining notes are on the crystal's structure and ground state.", "Without spin–orbit coupling, the gap in r²SCAN+rVV10 of a compound of Pb, Bi or Po can be far wider than the real one, as it is in PbTe and Bi₂Te₃.", "With spin–orbit coupling a gap in r²SCAN+rVV10 is usually too narrow, so it needn't be nearer the real one than the gap without."], "caution": "Some of these results are doubtful; see the notes after them.", "values": {"gap_slope_with_pressure_meV_per_GPa": -108, "gap_slope_with_log_volume_eV": 3.32, "least_direct_gap_slope_with_log_volume_eV": 3.32, "hydrostatic_bulk_modulus_GPa": 30.8}, "measured": ["Measured on BiSbTeSe2 (alloy, R-3m): bulk modulus 46.5 GPa (high-pressure X-ray diffraction)."], "structure": {"cell": {"a": 4.174, "c": 29.811}, "sites": [["Bi", "3a", 0, 0, 0], ["Sb", "3a", 0, 0, 0.2084], ["Te", "3a", 0, 0, 0.817], ["Se", "3a", 0, 0, 0.3854], ["Se", "3a", 0, 0, 0.6035]], "relaxed_in": "r²SCAN+rVV10", "starting_structure": "a calculated one, made by putting other elements into a structure from the Materials Project or the Crystallography Open Database and relaxing it with the learned potential PET-OMat"}, "ground_state": {"method": "r²SCAN+rVV10", "program": "dft", "energy_above_hull_meV_per_atom": 0, "band_gap_eV": 0.58, "band_gap_with_spin_orbit_eV": 0.0, "magnetic_order": "none"}, "notes_on_the_results": {"notes": ["With 2% less and more volume (steps of 0.02 in ln V), and the shape and atoms relaxed, the pressure changes by +0.69 and −0.54 GPa, which is a bulk modulus of 30.8 GPa. Each 1% of volume changes a by 0.16% and c by 0.68%.", "The r²SCAN+rVV10 gap changes by −65 meV when squeezed and by +67 meV when stretched, so dE/d ln V is 3.32 eV and dE/dP is −107.8 meV per GPa.", "The gap stays direct, so the least direct gap has nearly the same slope.", "Spin–orbit coupling closes the gap in r²SCAN+rVV10, so these values, which leave it out, may be far off."]}, "run_times": {"this_property": ["r²SCAN+rVV10 relaxation in a fixed cell, 5 runs (5 atoms, 338 k-points): from 5 s (1 step) to 14 s (4 steps) on 16 vCPUs (AMD EPYC), summing to 56 s.", "r²SCAN+rVV10 single point with band energies, 3 runs (5 atoms, bands at 34 k-points): from 11 s (200 k-points) to 12 s (169 k-points) on 4 vCPUs (AMD EPYC), summing to 35 s.", "Together these used 17 vCPU-minutes."]}}